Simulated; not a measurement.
{"formula": "TaV2Fe3", "space_group": "P4/mmm", "property": "electric field gradients and quadrupole couplings", "method": {"name": "r²SCAN", "program": "dft", "known_error": "In our tests on 74 crystals, none a known magnet or with a U, 83 quadrupole couplings lay typically 10% from the measured ones, but small ones can be far off, and in four salts with nearly degenerate d orbitals Fe's Mössbauer splittings were mostly 1.6 to 3 times too large."}, "notes": ["The gradients are for atoms at rest. Vzz is the tensor's principal value of largest size. A coupling is the size of eQVzz/h, for the isotope's tabulated quadrupole moment Q (Stone, IAEA, INDC(NDS)-0833, 2021). A site's number counts its element's sites in the structure's order.", "Spin–orbit coupling is left out, which can move the gradients at and beside Ta. In our tests it moved some heavy elements' by next to nothing, and Bi's in Bi₂Se₃ by over half.", "The gradients are those of the magnetic state, whose order, uneven filling of the orbitals or slight distortion can give a site a gradient or an asymmetry that the structure's symmetry forbids. Where it makes a site's atoms differ, the largest is given. An NQR line leaves out the hyperfine field of that order, which would split it.", "The remaining notes are on the crystal's structure and ground state.", "r²SCAN puts the magnetic metals Cr, Fe and Co too low in energy beside many of their compounds, so one that has been made can seem unstable, most of all where that element is among its competing phases.", "r²SCAN can give a metal moments that are too large, or that the real one lacks, and can choose the wrong order."], "caution": "Some of these results are doubtful; see the notes after them.", "structure": {"cell": {"a": 2.959, "c": 9.042}, "sites": [["Ta", "1a", 0, 0, 0], ["V", "2g", 0, 0, 0.3384], ["Fe", "1d", 0.5, 0.5, 0.5], ["Fe", "2h", 0.5, 0.5, 0.1858]], "relaxed_in": "r²SCAN", "starting_structure": "a calculated one from the Alexandria database"}, "values": {"sites": {"Ta": {"Vzz_1e21_V_per_m2": 1.91, "asymmetry": 0.0, "isotope": "181Ta", "quadrupole_coupling_size_MHz": 146, "highest_NQR_line_MHz": 31.4}, "V": {"Vzz_1e21_V_per_m2": 0.05, "asymmetry": 0.0, "Vzz_axis": "along c", "isotope": "51V", "quadrupole_coupling_size_MHz": 0.059, "highest_NQR_line_MHz": 0.013}, "Fe1": {"Vzz_1e21_V_per_m2": -1.11, "asymmetry": 0.0}, "Fe2": {"Vzz_1e21_V_per_m2": -0.15, "asymmetry": 0.0}}}, "ground_state": {"method": "r²SCAN", "program": "dft", "energy_above_hull_meV_per_atom": 94, "magnetic_order": "ferrimagnetic"}, "notes_on_the_results": {"notes": ["By Löwdin's projections, V's d orbitals hold 3.94 electrons, and dxy + dx²−y² − (dxz + dyz)/2 − dz² is −0.01, with z along the axis of Vzz. These counts move charge from anions to cations, so they compare only between sites with like neighbours, and to about 0.03 electron. A positive imbalance makes Vzz more positive, but uneven p orbitals, which aren't counted, often outweigh it.", "At Ta, Fe1 and Fe2, a coarser mesh of k-points may change the gradient by up to a quarter, or by 0.04 × 10²¹ V/m² where it is small."]}, "run_times": {"this_property": ["r²SCAN single point with electric field gradients, 2 runs (6 atoms, spin-polarised): 43 s (2,250 k-points) and 54 s (4,800 k-points) on 16 vCPUs (AMD EPYC).", "r²SCAN single point (6 atoms, 1,152 k-points, spin-polarised): 56 s on 4 vCPUs (AMD EPYC).", "Together these used 30 vCPU-minutes."]}}